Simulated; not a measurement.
{"formula": "Yb5Ni4Sn10", "space_group": "P4/mbm", "property": "Mössbauer parameters", "of": {"nucleus": "119Sn"}, "method": {"name": "r²SCAN", "program": "dft", "known_error": "In our tests its isomer shifts missed 27 measured ones by 0.12 mm/s on average, and its splittings were typically a quarter off, and too large for tin(II)."}, "notes": ["The parameters are for atoms at rest. Velocities are for the γ ray of 23.87 keV. The splitting has the sign of eQVzz, for the excited level's tabulated quadrupole moment Q of −132 mb (Stone, IAEA, INDC(NDS)-0833, 2021). A site's number counts its element's sites in the structure's order.", "The isomer shift is against CaSnO₃ or SnO₂, from the density at the nucleus by a straight line that is fitted to the measured shifts of 27 sites. How well it ranks similar crystals hasn't been tested.", "Spin–orbit coupling is left out, which can move the gradients at and beside Yb and Sn. In our tests it moved some heavy elements' by next to nothing, and Bi's in Bi₂Se₃ by over half.", "The remaining notes are on the crystal's structure and ground state.", "r²SCAN binds trivalent Yb too weakly, by about 0.6 eV for each Yb atom beyond its usual error, and divalent YbCl₂ by 0.4, in our tests against measurement. It also puts Yb's filled 4f levels too high, which narrows the gap of a compound of divalent Yb or closes it."], "caution": "The crystal's structure or ground state is in some doubt; see the notes after the results.", "values": {"sites": {"Sn1": {"isomer_shift_mm_per_s": 1.78, "quadrupole_splitting_mm_per_s": -0.68, "Vzz_1e21_V_per_m2": 7.94, "asymmetry": 0.44, "Vzz_axis": "at right angles to c (towards a neighbouring Sn)"}, "Sn2": {"isomer_shift_mm_per_s": 1.98, "quadrupole_splitting_mm_per_s": 1.17, "Vzz_1e21_V_per_m2": -13.6, "asymmetry": 0.48, "Vzz_axis": "at right angles to c"}, "Sn3": {"isomer_shift_mm_per_s": 2.07, "quadrupole_splitting_mm_per_s": -2.11, "Vzz_1e21_V_per_m2": 25.4, "asymmetry": 0.09, "Vzz_axis": "at right angles to c"}}, "mean_isomer_shift_mm_per_s": 1.98}, "structure": {"cell": {"a": 13.752, "c": 4.485}, "sites": [["Yb", "2a", 0, 0, 0], ["Yb", "4h", 0.1061, 0.6061, 0.5], ["Yb", "4h", 0.3199, 0.8199, 0.5], ["Ni", "8i", 0.0333, 0.2439, 0], ["Sn", "4g", 0.4275, 0.9275, 0], ["Sn", "8i", 0.1493, 0.7995, 0], ["Sn", "8j", 0.0093, 0.1656, 0.5]], "relaxed_in": "r²SCAN", "starting_structure": "a calculated one from the Materials Project"}, "ground_state": {"method": "r²SCAN", "program": "dft", "energy_above_hull_meV_per_atom": 0, "magnetic_order": "none"}, "notes_on_the_results": {"notes": ["By Löwdin's projections, Sn1's valence shell holds 1.23 s and 3.00 p electrons, of which the p orbital along the axis of Vzz holds 0.88 electrons, and the two across it 1.06 each on average; Sn2's valence shell holds 1.32 s and 2.76 p electrons, of which the p orbital along the axis of Vzz holds 1.02 electrons, and the two across it 0.87 each on average; Sn3's valence shell holds 1.34 s and 2.69 p electrons, of which the p orbital along the axis of Vzz holds 0.71 electrons, and the two across it 0.99 each on average. These counts move charge from anions to cations, so they compare only between sites with like neighbours, and to about 0.03 electron. In our tests such counts followed large changes of a gradient, but not always those of about 10%. In a few test crystals an s electron was worth about +3.6 mm/s of shift, and a p electron −0.4.", "The remaining notes are on the crystal's structure and ground state.", "Spin–orbit coupling takes the ground state's density of states at the Fermi level from 0.74 to 2.04 per eV per atom. So large a change may come from a sharp peak, and is then unreliable."]}, "run_times": {"this_property": ["r²SCAN single point with electric field gradients, 2 runs (38 atoms): 1.9 min (81 k-points) and 3.2 min (126 k-points) on 16 vCPUs (Intel Xeon).", "r²SCAN single point (38 atoms, 108 k-points): 3.2 min on 16 vCPUs (Intel Xeon).", "Together these used 2.2 vCPU-hours."]}}